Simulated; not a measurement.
{"formula": "CsCN7", "space_group": "P2_12_12_1", "property": "lattice thermal conductivity", "of": {"temperature_K": 300}, "method": {"name": "the phonons' Boltzmann equation by relaxation times, with three-phonon and isotope scattering, and wave-like tunnelling between branches, on forces from r²SCAN", "program": "The DFT code and phono3py 4.13, with our own scripts for the force constants", "known_error": "In our tests near 300 K, some in PBEsol, crystals that were too anharmonic for this method or had imaginary modes came out at 0.3 to 4 times the measured value."}, "notes": ["Wavevectors q are in the reciprocal axes of the conventional cell.", "The remaining notes are on the crystal's structure and ground state.", "The gap in r²SCAN is typically 20 to 30% too narrow, by our tests."], "caution": "Some of these results are doubtful; see the notes after them.", "structure": {"cell": {"a": 4.32, "b": 7.229, "c": 18.715}, "sites": [["Cs", "4a", 0.0808, 0.1415, 0.1723], ["C", "4a", 0.1746, 0.8425, 0.887], ["N", "4a", 0.0409, 0.0413, 0.4761], ["N", "4a", 0.0439, 0.4273, 0.9874], ["N", "4a", 0.0462, 0.0018, 0.8663], ["N", "4a", 0.0767, 0.6974, 0.8495], ["N", "4a", 0.1087, 0.1801, 0.4416], ["N", "4a", 0.1259, 0.2712, 0.6968], ["N", "4a", 0.1442, 0.4505, 0.6868]], "relaxed_in": "r²SCAN", "starting_structure": "a measured one from the Crystallography Open Database"}, "values": {}, "ground_state": {"method": "r²SCAN", "program": "dft", "energy_above_hull_meV_per_atom": 363, "magnetic_order": "none"}, "notes_on_the_results": {"notes": ["The conductivity isn't settled, since the fitted force constants give imaginary phonons, among them a long sound wave of 2i cm⁻¹ at q = (0, 0, 1/12) (in the Brillouin zone of P2_12_12_1), with 54% of its kinetic energy on Cs and 41% on N, which may be the fit's error or a real instability.", "With the imaginary modes simply left out, phono3py gives 0.39 W/(m K) at 300 K, as a mean over directions, with principal values from 0.28 to 0.53. That is by relaxation times and tunnelling, and without four-phonon scattering. It may be far off, and counts as no value. In our test in DFT, five real crystals with modes of up to 110i cm⁻¹ came out at 0.3 to 1.9 times their measured conductivities.", "In its harmonic spectrum, by frozen waves, a mode at Γ or on the zone's boundary is too soft, beside the calculation's noise, to be sure of its frequency or that it's real."]}, "run_times": {"this_property": ["Drawing of randomly displaced supercells: 5 s on 4 vCPUs (Intel Xeon).", "r²SCAN single point, 74 runs: from 7 s (108 atoms, 3 k-points) to 43 s (180 atoms, 3 k-points) on 16 vCPUs, summing to 19 min.", "r²SCAN DFPT permittivity and Born charges with their ground state (36 atoms, 16 k-points, further k-points of its own for the field's response): 25 s on 16 vCPUs (AMD EPYC).", "phono3py, harmonic phonons, after a fit of force constants to given forces (36 atoms, 135 q-points): 9.2 min on 16 vCPUs (Intel Xeon).", "phono3py, phonon Boltzmann transport by relaxation times with three-phonon scattering, after a fit of force constants to given forces (36 atoms, 135 q-points): 9.3 min on 16 vCPUs (AMD EPYC).", "Together these used 10 vCPU-hours."]}}